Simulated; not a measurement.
{"material": "amorphous SiO₂/largely crystalline HfO₂ with an oxide layer of 50% Be and 50% P", "family": "dipole layers between amorphous silica and largely crystalline hafnia", "design": {"dopant": "Be", "codopant": "P", "share": 50}, "added_cations_1e14_per_cm2": {"Be": 3.63, "P": 3.63}, "method": "Learned potentials made this structure. NEP89 quenched the two films, and PET-MAD relaxed them, and then, with every mass set to 25 u, melted the middle of the stack at 5000 K, held it at 3200 K for 4.5 ps, cooled it to 1400 K in 9 ps and then to 100 K, and relaxed it. r²SCAN at 500 eV (PAW, Γ point, dipole correction) then relaxed it for up to 12 steps, towards 0.12 eV/Å. Atoms tagged 0 stayed where the potentials put them, and those tagged 2 moved as one body. The undoped stacks' and crystalline oxides' values were calculated beforehand in the DFT code, with the same PAW files. A threshold shift is the vacuum step of a blank, which is the same stack with a layer of HfO₂, less this stack's. In trials with P alone, no chain of bonds joined the silica to the hafnia in 3 of 16 cells. The shift of such a cell is that of two separate faces with the oxide between them, and not of a bonded gate stack.", "check_against_measurements": "This method missed its check: for six elements, differences between mean shifts were 0.32 V off, where 0.25 was allowed and predicting no change gives 0.44. That supports a large change's direction, and not its size. The other quantities are unchecked. No measured shift was compared for Be. No measured shift was compared for P.", "limits": "There is no silicon channel, gate metal or fixed charge, and the layer was put at the interface by hand. The potentials have no explicit long-range electrostatics. PET-MAD's energies favour large dipoles more than r²SCAN's do, so it probably exaggerates differences between layers. The slab's free faces can set its gap. The melt's height is fixed by an assumed volume for each oxide, which the added thickness mostly repeats.", "note": "This is one small glass. Its step scatters from glass to glass by 0.6 to 1.2 V, depending on the layer, so only the mean of many is a prediction. A state's shares are as the DFT code divides it among the atoms, and another division would give other shares.", "zero_of_the_shifts": "The blank only adds HfO₂ to HfO₂, which should shift nothing, yet its vacuum step lies 0.26 ± 0.05 V from that of the stack with no layer, for an unknown cause. So the zero of these shifts is unsure by about that much, and those from the blank were mostly more negative than the measured ones. This layer's mean shift is negative from the blank and positive from the stack with no layer, so the calculation doesn't show which way it moves a threshold.", "threshold_shift_of_all_cells_V": {"mean": -0.254, "standard_error": 0.106, "cells": 126, "mean_from_the_stack_with_no_layer": 0.026}, "r2SCAN": {"vacuum_step_hafnia_less_silica_eV": -0.755, "slab_gap_eV": 4.454, "highest_filled_state_shares": {"O": 0.95, "Si": 0.0, "Hf": 0.05, "Be": 0.0, "P": 0.0}, "lowest_empty_state_shares": {"O": 0.39, "Si": 0.0, "Hf": 0.6, "Be": 0.0, "P": 0.0}, "threshold_shift_V": -0.196, "largest_force_left_eV_per_angstrom": 0.112, "dopants": {"Be": {"effective_coordination_number": 3.21, "oxygen_bond_angstrom": 1.602, "share_of_its_oxygens_on_Si": 0.15, "share_of_its_oxygens_on_Hf": 0.62}, "P": {"effective_coordination_number": 4.15, "oxygen_bond_angstrom": 1.562, "share_of_its_oxygens_on_Si": 0.38, "share_of_its_oxygens_on_Hf": 0.38}}, "Si_O_Si_bridges": 42, "oxygens_on_one_Si": 12, "O_O_bonds": 0}, "structure_from_the_learned_potentials": {"cell_angstrom": [10.5, 10.5, 29.0], "elements": "O O O O Si O O Si O O O Si O O Si O O Si O O O O O O O O O O Si O Si O Si O O Si O Si O O O O Si O Si O O Si O O Si Si Si O O Si O O O O O Si Si O Si Si O Si Si Si O O O O O O O O O O Hf Hf Hf Hf Hf O Hf O O Hf Hf O O O O O O O O Hf O O O Hf Hf O Hf O O Hf Hf O Hf O O Hf O O O O O O Hf O O Hf Hf Hf O O Hf Hf Hf O Hf O O O O O O O O O Be P P O Be Be O O O O O P O O O O O O O Be O P", "tags": "0100001010110000100011001011011001110111011010101010100011111110001101102121212122212111221212222211221212211112222121111221121121112222111112211111111111111111111111", "positions_angstrom": [[1.927, 1.31, 7.627], [1.128, 10.047, 13.994], [3.949, 4.829, 5.856], [0.362, 1.265, 5.506], [1.901, 1.433, 5.994], [4.692, 8.739, 5.371], [6.679, 6.908, 11.98], [2.369, 4.428, 5.985], [10.438, 4.044, 16.319], [0.579, 6.617, 7.429], [1.838, 8.303, 10.545], [5.358, 7.375, 12.722], [9.398, 4.539, 7.207], [5.057, 4.369, 8.056], [8.849, 8.543, 6.051], [2.846, 0.21, 5.479], [10.38, 9.549, 11.916], [0.757, 1.27, 8.743], [10.086, 7.746, 5.33], [2.122, 8.178, 5.85], [0.8, 1.495, 12.264], [8.811, 5.588, 11.274], [7.41, 8.107, 5.418], [7.438, 3.297, 8.432], [5.438, 2.658, 10.03], [5.612, 6.641, 6.665], [4.53, 8.209, 9.748], [4.304, 0.367, 13.997], [5.364, 5.053, 6.625], [2.956, 0.231, 16.333], [4.655, 1.337, 10.437], [6.166, 9.104, 7.49], [8.04, 3.655, 6.955], [4.885, 4.164, 15.205], [0.195, 5.059, 9.546], [8.855, 8.162, 9.204], [9.86, 1.13, 7.939], [1.673, 2.421, 11.262], [3.153, 1.777, 10.86], [0.866, 2.47, 9.825], [2.357, 2.89, 5.432], [9.303, 9.584, 9.718], [7.378, 6.156, 10.774], [6.804, 4.389, 6.144], [4.193, 5.485, 14.651], [1.598, 4.3, 7.441], [9.165, 0.648, 13.756], [5.981, 8.136, 6.182], [7.96, 2.037, 15.86], [1.528, 5.65, 5.231], [8.354, 0.567, 15.203], [9.491, 1.085, 6.351], [6.097, 3.819, 9.176], [8.904, 10.156, 5.9], [3.611, 9.394, 7.677], [0.962, 7.053, 5.912], [6.917, 10.326, 15.244], [10.146, 7.47, 10.115], [7.579, 7.284, 9.618], [1.101, 10.429, 9.595], [6.447, 4.994, 10.216], [0.081, 0.228, 12.999], [3.373, 8.346, 10.92], [8.875, 8.168, 7.625], [4.966, 9.235, 8.568], [0.256, 5.11, 7.945], [3.938, 7.229, 11.949], [10.32, 5.95, 10.826], [3.306, 9.262, 6.078], [0.368, 9.228, 10.421], [5.011, 0.195, 9.342], [8.444, 2.309, 6.131], [2.65, 6.494, 23.707], [6.128, 6.485, 16.548], [2.646, 1.245, 23.71], [5.289, 6.496, 14.031], [6.147, 8.934, 23.766], [9.689, 0.435, 20.1], [4.394, 1.284, 21.756], [6.166, 0.078, 20.253], [9.648, 5.123, 22.236], [4.398, 2.538, 23.34], [0.899, 7.786, 23.337], [9.711, 4.255, 18.289], [7.896, 7.787, 23.337], [0.997, 10.263, 18.045], [0.854, 6.831, 19.694], [4.278, 4.707, 18.213], [7.897, 1.287, 21.755], [0.898, 2.536, 23.338], [1.071, 1.057, 19.55], [2.648, 8.935, 23.769], [5.08, 2.092, 16.463], [0.899, 4.008, 21.949], [0.894, 1.286, 21.754], [2.648, 3.686, 23.767], [9.646, 6.491, 23.708], [7.895, 6.536, 21.753], [2.462, 7.844, 19.436], [3.073, 9.023, 17.864], [6.146, 6.493, 23.708], [9.648, 3.682, 23.761], [0.907, 5.505, 18.182], [2.65, 10.373, 22.241], [1.135, 10.265, 15.914], [6.147, 1.244, 23.71], [6.147, 5.123, 22.237], [1.04, 3.745, 14.087], [9.341, 5.388, 19.978], [9.051, 8.896, 17.704], [4.522, 1.102, 19.588], [7.897, 9.26, 21.95], [6.148, 10.373, 22.24], [9.648, 8.931, 23.761], [6.148, 3.685, 23.764], [7.802, 1.083, 19.593], [4.395, 6.534, 21.751], [7.749, 10.179, 18.224], [1.325, 6.119, 14.367], [2.738, 10.489, 20.113], [6.269, 5.51, 20.148], [4.397, 4.008, 21.95], [4.397, 7.785, 23.338], [4.467, 8.67, 16.08], [2.938, 2.318, 19.173], [7.898, 2.538, 23.338], [5.014, 0.024, 15.974], [6.797, 3.018, 17.119], [4.398, 9.258, 21.951], [2.616, 5.242, 20.129], [2.436, 4.067, 18.426], [4.446, 6.174, 19.566], [9.649, 10.373, 22.238], [0.901, 9.259, 21.951], [2.648, 5.122, 22.237], [7.897, 4.009, 21.949], [6.09, 2.259, 18.877], [8.438, 2.687, 18.422], [1.685, 8.251, 16.37], [10.056, 8.149, 19.183], [0.574, 2.948, 18.896], [9.648, 1.241, 23.71], [0.897, 6.534, 21.753], [7.602, 7.078, 18.642], [4.079, 3.128, 15.934], [0.99, 3.265, 15.578], [7.467, 6.486, 17.207], [2.436, 3.475, 16.251], [2.021, 6.964, 15.498], [7.758, 6.188, 20.089], [9.457, 10.165, 16.107], [4.639, 10.329, 18.09], [0.784, 5.943, 12.124], [3.538, 9.747, 11.818], [5.43, 0.783, 11.821], [4.717, 10.243, 12.714], [4.499, 7.523, 18.169], [1.812, 3.898, 11.905], [8.513, 7.321, 16.453], [0.697, 1.801, 15.569], [3.205, 5.035, 13.396], [7.866, 4.949, 17.277], [3.461, 6.337, 15.825], [4.735, 7.246, 16.616], [5.616, 8.998, 12.949], [1.626, 5.038, 13.223]]}, "structure_after_r2SCAN": {"cell_angstrom": [10.5, 10.5, 29.0], "elements": "O O O O Si O O Si O O O Si O O Si O O Si O O O O O O O O O O Si O Si O Si O O Si O Si O O O O Si O Si O O Si O O Si Si Si O O Si O O O O O Si Si O Si Si O Si Si Si O O O O O O O O O O Hf Hf Hf Hf Hf O Hf O O Hf Hf O O O O O O O O Hf O O O Hf Hf O Hf O O Hf Hf O Hf O O Hf O O O O O O Hf O O Hf Hf Hf O O Hf Hf Hf O Hf O O O O O O O O O Be P P O Be Be O O O O O P O O O O O O O Be O P", "tags": "0100001010110000100011001011011001110111011010101010100011111110001101102121212122212111221212222211221212211112222121111221121121112222111112211111111111111111111111", "positions_angstrom": [[1.927, 1.31, 7.627], [1.316, 9.816, 13.956], [3.949, 4.829, 5.856], [0.362, 1.265, 5.506], [1.901, 1.433, 5.994], [4.692, 8.739, 5.371], [6.753, 6.96, 11.891], [2.369, 4.428, 5.985], [10.681, 3.658, 16.308], [0.579, 6.617, 7.429], [1.901, 8.271, 10.493], [5.429, 7.284, 12.701], [9.398, 4.539, 7.207], [5.057, 4.369, 8.056], [8.849, 8.543, 6.051], [2.846, 0.21, 5.479], [10.454, 9.422, 11.921], [0.757, 1.27, 8.743], [10.086, 7.746, 5.33], [2.122, 8.178, 5.85], [0.89, 1.336, 12.289], [8.86, 5.528, 11.298], [7.41, 8.107, 5.418], [7.438, 3.297, 8.432], [5.454, 2.62, 10.043], [5.612, 6.641, 6.665], [4.564, 8.187, 9.734], [4.364, 0.222, 14.088], [5.364, 5.053, 6.625], [3.139, -0.158, 16.555], [4.689, 1.293, 10.474], [6.166, 9.104, 7.49], [8.04, 3.655, 6.955], [5.008, 3.847, 14.96], [0.208, 5.017, 9.538], [8.91, 8.084, 9.204], [9.86, 1.13, 7.939], [1.694, 2.297, 11.278], [3.175, 1.696, 10.858], [0.865, 2.423, 9.861], [2.357, 2.89, 5.432], [9.326, 9.506, 9.74], [7.438, 6.087, 10.764], [6.804, 4.389, 6.144], [4.355, 5.22, 14.511], [1.598, 4.3, 7.441], [9.327, 0.456, 13.818], [5.981, 8.136, 6.182], [8.195, 1.688, 16.024], [1.528, 5.65, 5.231], [8.559, 0.255, 15.275], [9.491, 1.085, 6.351], [6.091, 3.796, 9.186], [8.904, 10.156, 5.9], [3.611, 9.394, 7.677], [0.962, 7.053, 5.912], [7.097, 10.055, 15.263], [10.206, 7.402, 10.116], [7.671, 7.13, 9.538], [1.094, 10.399, 9.564], [6.46, 4.938, 10.256], [0.22, 0.049, 13.038], [3.42, 8.288, 10.924], [8.875, 8.168, 7.625], [4.966, 9.235, 8.568], [0.256, 5.11, 7.945], [4.002, 7.163, 11.933], [10.377, 5.885, 10.857], [3.306, 9.262, 6.078], [0.413, 9.173, 10.406], [5.04, 0.171, 9.361], [8.444, 2.309, 6.131], [2.941, 5.91, 23.727], [6.596, 6.268, 16.474], [2.937, 0.661, 23.73], [5.439, 6.28, 13.926], [6.439, 8.35, 23.785], [9.962, -0.1, 20.134], [4.686, 0.7, 21.775], [6.442, -0.456, 20.273], [9.94, 4.539, 22.255], [4.69, 1.954, 23.359], [1.19, 7.202, 23.357], [9.995, 3.764, 18.283], [8.188, 7.203, 23.357], [0.951, 9.81, 18.02], [1.154, 6.288, 19.734], [4.602, 4.202, 18.168], [8.188, 0.703, 21.774], [1.19, 1.952, 23.358], [1.328, 0.552, 19.569], [2.94, 8.351, 23.789], [5.309, 1.824, 16.47], [1.191, 3.424, 21.969], [1.185, 0.702, 21.773], [2.94, 3.102, 23.787], [9.938, 5.907, 23.727], [8.187, 5.952, 21.772], [2.767, 7.282, 19.382], [3.404, 8.52, 17.855], [6.438, 5.909, 23.727], [9.94, 3.098, 23.78], [1.231, 4.956, 18.243], [2.942, 9.789, 22.26], [1.372, 9.914, 15.887], [6.439, 0.66, 23.73], [6.439, 4.539, 22.256], [1.362, 3.482, 14.114], [9.653, 4.844, 20.009], [9.618, 8.664, 17.856], [4.794, 0.566, 19.628], [8.189, 8.676, 21.969], [6.439, 9.789, 22.259], [9.94, 8.347, 23.78], [6.44, 3.101, 23.784], [8.061, 0.6, 19.637], [4.687, 5.95, 21.77], [8.096, 9.74, 18.247], [1.436, 5.865, 14.383], [2.992, 9.904, 20.021], [6.535, 4.882, 20.185], [4.689, 3.424, 21.97], [4.689, 7.201, 23.357], [4.723, 8.323, 16.058], [3.204, 1.83, 19.368], [8.19, 1.954, 23.358], [5.218, -0.28, 16.014], [7.023, 2.662, 17.273], [4.689, 8.674, 21.97], [2.974, 4.704, 20.145], [2.748, 3.524, 18.475], [4.77, 5.661, 19.537], [9.941, 9.789, 22.257], [1.193, 8.675, 21.971], [2.94, 4.538, 22.257], [8.189, 3.425, 21.968], [6.319, 1.742, 18.936], [8.66, 2.286, 18.578], [1.914, 7.902, 16.37], [10.332, 7.609, 19.357], [0.866, 2.383, 18.78], [9.94, 0.657, 23.73], [1.188, 5.95, 21.773], [7.724, 6.549, 18.808], [4.344, 2.873, 15.878], [1.28, 2.939, 15.571], [7.829, 6.138, 17.331], [2.706, 3.131, 16.282], [2.234, 6.619, 15.507], [8.018, 5.616, 20.125], [9.698, 9.826, 16.064], [4.976, 9.866, 18.08], [0.868, 5.833, 12.129], [3.565, 9.672, 11.86], [5.43, 0.72, 11.874], [4.74, 10.151, 12.762], [4.82, 7.028, 18.119], [1.799, 3.78, 11.895], [9.018, 6.946, 16.784], [1.03, 1.464, 15.521], [3.324, 4.93, 13.244], [8.146, 4.559, 17.33], [3.685, 6.008, 15.758], [5.14, 6.908, 16.564], [5.643, 8.909, 12.985], [1.747, 4.856, 13.2]]}, "run_times": ["melt and quench of 2 cells with the learned potential PET-MAD, 64 runs (166 atoms): 2,256 to 5,092 s each on 4 vCPUs (AMD EPYC, Intel Xeon).", "r²SCAN relaxation, 126 runs (166 atoms): 120 to 810 s each on 16 vCPUs (AMD EPYC, Intel Xeon).", "HSE06 single point, 4 runs (166 atoms): 592 to 668 s each on 16 vCPUs (AMD EPYC, Intel Xeon)."]}